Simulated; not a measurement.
{"formula": "SrLa5Au6", "space_group": "Cmmm", "property": "Mössbauer parameters", "of": {"nucleus": "197Au"}, "method": {"name": "r²SCAN", "program": "dft", "known_error": "Those of linear gold(I) were 11 to 38% too small, and those of square-planar gold(III) up to 1.9 mm/s off, most of all where the measured one is near zero."}, "notes": ["Spin–orbit coupling is left out, which can move the gradients at and beside Au. In our tests it moved some heavy elements' by next to nothing, and Bi's in Bi₂Se₃ by over half.", "Where the asymmetry is near 1, the signs and Vzz's axis say little.", "The line was fitted to shifts from −1.47 to +2.45 mm/s, so one outside that range may be further off."], "caution": "Some of these results are doubtful; see the notes after them.", "structure": {"cell": {"a": 5.336, "b": 16.064, "c": 7.547}, "sites": [["Sr", "2a", 0, 0, 0], ["La", "2d", 0, 0, 0.5], ["La", "4i", 0, 0.3376, 0], ["La", "4j", 0, 0.3341, 0.5], ["Au", "4l", 0, 0.5, 0.2641], ["Au", "8n", 0, 0.173, 0.251]], "relaxed_in": "r²SCAN", "starting_structure": "a calculated one from the Alexandria database"}, "values": {"sites": {"Au1": {"isomer_shift_mm_per_s": null, "quadrupole_splitting_mm_per_s": -0.16, "Vzz_1e21_V_per_m2": -1.52, "asymmetry": 0.25, "Vzz_axis": "along c (towards a neighbouring Au)"}, "Au2": {"isomer_shift_mm_per_s": null, "quadrupole_splitting_mm_per_s": 0.37, "Vzz_1e21_V_per_m2": 3.12, "asymmetry": 0.89, "Vzz_axis": "at 15° to its shortest bond (to La)"}}}, "ground_state": {"method": "r²SCAN", "program": "dft", "energy_above_hull_meV_per_atom": 54, "magnetic_order": "none"}, "notes_on_the_results": {"notes": ["The parameters are for atoms at rest. Velocities are for the γ ray of 77.3 keV. The splitting has the sign of eQVzz, for the ground level's tabulated quadrupole moment Q of +547 mb (Stone, IAEA, INDC(NDS)-0833, 2021). A site's number counts its element's sites in the structure's order.", "At Au1 the isomer shift comes out as +7.00 mm/s.", "At Au1, a coarser mesh of k-points changes the quadrupole splitting by 0.01 mm/s.", "At Au2 the isomer shift comes out as +6.57 mm/s.", "At Au2, a coarser mesh of k-points changes the quadrupole splitting by 0.03 mm/s.", "By Löwdin's projections in the DFT code, Au1's d orbitals hold 9.61 electrons, and dxy + dx²−y² − (dxz + dyz)/2 − dz² is 0.00, with z along the axis of Vzz; Au2's d orbitals hold 9.61 electrons, and dxy + dx²−y² − (dxz + dyz)/2 − dz² is 0.00, with z along the axis of Vzz. These counts move charge from anions to cations, so they compare only between sites with like neighbours, and to about 0.03 electron. A positive imbalance makes Vzz more positive, but uneven p orbitals, which aren't counted, often outweigh it.", "The isomer shift is against a source in Pt, from the density at the nucleus by a straight line that is fitted to the measured shifts of 12 sites. It misses those by nearly a fifth of their range, so the shift isn't given as a value."]}, "run_times": {"this_property": ["r²SCAN single point with electric field gradients (12 atoms, 576 k-points): 84 s on 4 vCPUs (Intel Xeon).", "r²SCAN single point with electric field gradients on a coarser k-mesh as a check (12 atoms, 270 k-points): 65 s on 4 vCPUs (Intel Xeon).", "r²SCAN single point (12 atoms, 270 k-points): 23 s on 16 vCPUs (Intel Xeon).", "Together these used 16 vCPU-minutes."]}}